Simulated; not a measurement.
{"formula": "AgCrHfS4", "space_group": "P2/m", "property": "orbital make-up of the electronic states", "method": {"name": "r²SCAN, with Löwdin's projections of the states", "program": "our DFT code", "known_error": "In our tests on 61 crystals, our DFT code and VASP agreed within 0.05 eV on a centre and 1 point on a share nine times in ten, but another choice of orbitals often changes a share by 10 to 60% of itself, and typically moves a centre by 0.1 eV, or by 0.3 for an early metal's d and 0.7 for a metal's p."}, "notes": ["Our DFT code projects the states on free atoms' orbitals, made orthogonal by Löwdin's method, and our own script averages over energy, so counts and shares are approximate.", "A shell's centre is the mean energy of the middle 80% of its filled states, over all its element's atoms, and its marks are the means around their 10% and 90% points. Its count includes its share of the bonds, so a formally empty shell has one too.", "The shares of the highest filled and the lowest empty state are means over any states that are degenerate with them. Those within 0.3 eV can differ, since a flatter band nearby can outweigh that state.", "The rest of the states lies in shells that aren't named, such as most elements' outer s, or in no orbital, as between the atoms. Most metals' empty p shells aren't projected on, so their neighbours' counts and shares take in part of that weight.", "These states are calculated without spin–orbit coupling, which would split Hf 5d.", "The remaining notes are on the crystal's structure and ground state.", "r²SCAN can choose the wrong magnetic order, or give one to a crystal that really has none."], "caution": "The crystal's structure or ground state is in some doubt; see the notes after the results.", "values": {"filled_shells": {"Ag 4d": {"electrons_per_atom": 9.8, "centre_eV": -3.27, "lower_mark_eV": -4.6, "upper_mark_eV": -1.5}, "Cr 3d": {"electrons_per_atom": 4.7, "centre_eV": -2.33, "lower_mark_eV": -5.3, "upper_mark_eV": -0.9}, "Hf 5d": {"electrons_per_atom": 2.6, "centre_eV": null, "lower_mark_eV": null, "upper_mark_eV": -1.6}, "S 3p": {"electrons_per_atom": 4.7, "centre_eV": -3.1, "lower_mark_eV": -5.1, "upper_mark_eV": -1.0}}, "shares_within_0.3_eV_of_the_valence_band_top_percent": {"S 3p": 69, "Ag 4d": 19, "Cr 3d": 6, "Hf 5d": 2, "the rest": 4}, "shares_within_0.3_eV_of_the_conduction_band_bottom_percent": {"Hf 5d": 42, "Cr 3d": 26, "S 3p": 18, "Ag 4d": 1, "the rest": 13}, "shares_of_the_highest_filled_state_percent": {"S 3p": 79, "Ag 4d": 18, "the rest": 2}, "shares_of_the_lowest_empty_state_percent": {"Hf 5d": 66, "S 3p": 12, "Cr 3d": 11, "the rest": 10}}, "structure": {"cell": {"a": 6.148, "b": 3.594, "c": 6.464, "beta": 90.88}, "sites": [["Ag", "1a", 0, 0, 0], ["Cr", "1c", 0, 0, 0.5], ["Hf", "1h", 0.5, 0.5, 0.5], ["S", "2m", 0.3226, 0, 0.2795], ["S", "2n", 0.1581, 0.5, 0.7131]], "relaxed_in": "r²SCAN", "starting_structure": "a calculated one from the Materials Project"}, "ground_state": {"method": "r²SCAN", "program": "our DFT code", "energy_above_hull_meV_per_atom": 24, "magnetic_order": "antiferromagnetic"}, "notes_on_the_results": {"notes": ["Part of Hf 5d lies far down, among the s bands, which pull its lower mark down to −12.3 eV, and can pull its centre too, which comes out at −4.36 eV, so neither is given as a value.", "Energies are from the valence-band top, and states are counted down to −12 eV, or −17 for Cr 3d, Hf 5d and S 3p. A shell may have gaps between its marks, so its centre is a mean and needn't be a level. Weight in a distant band can pull a mark far out, and the centre too.", "The remaining notes are on the crystal's structure and ground state.", "Another structure of this formula, one from the Materials Project in space group Imma, lies 20 meV per atom below the crystal.", "Without a U, the gap in r²SCAN of a compound with moments on an open d shell can be several times too narrow."]}, "run_times": {"this_property": ["Our DFT code, r²SCAN single point with density of states (14 atoms, 63 k-points, 784-point k-mesh for the density of states, spin-polarised): 71 s on 16 vCPUs (Intel Xeon)."]}}